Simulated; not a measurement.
{"formula": "Ti3C2", "space_group": "P6_3/mmc", "property": "orbital make-up of the electronic states", "method": {"name": "r²SCAN, with Löwdin's projections of the states", "program": "our DFT code", "known_error": "In our tests on 61 crystals, our DFT code and VASP agreed within 0.05 eV on a centre and 1 point on a share nine times in ten, but another choice of orbitals often changes a share by 10 to 60% of itself, and typically moves a centre by 0.1 eV, or by 0.3 for an early metal's d and 0.7 for a metal's p."}, "notes": ["Our DFT code projects the states on free atoms' orbitals, made orthogonal by Löwdin's method, and our own script averages over energy, so counts and shares are approximate.", "A shell's centre is the mean energy of the middle 80% of its filled states, over all its element's atoms, and its marks are the means around their 10% and 90% points. Its count includes its share of the bonds, so a formally empty shell has one too.", "Energies are from the Fermi level, and states are counted down to −17 eV. A shell may have gaps between its marks, so its centre is a mean and needn't be a level. Weight in a distant band can pull a mark far out, and the centre too.", "Densities of states are of both spins, and are converged to about 5%, except beside narrow peaks and in dips. Those at the Fermi level are averaged over about 0.1 eV, so beside a steep edge they take in its tail.", "The rest of the states lies in shells that aren't named, such as most elements' outer s, or in no orbital, as between the atoms. Most metals' empty p shells aren't projected on, so their neighbours' counts and shares take in part of that weight."], "structure": {"cell": {"a": 3.064, "c": 15.122}, "sites": [["Ti", "2a", 0, 0, 0], ["Ti", "4f", "1/3", "2/3", 0.1558], ["C", "4f", "1/3", "2/3", 0.5858]], "relaxed_in": "r²SCAN", "starting_structure": "a calculated one from the Materials Project"}, "values": {"filled_shells": {"Ti 3d": {"electrons_per_atom": 2.8, "centre_eV": -2.79, "lower_mark_eV": null, "upper_mark_eV": -0.7}, "C 2p": {"electrons_per_atom": 3.4, "centre_eV": -3.71, "lower_mark_eV": -5.3, "upper_mark_eV": -2.5}}, "states_at_the_fermi_level_per_eV_per_atom": 0.27, "mean_states_per_eV_per_atom_in_ranges_from_the_fermi_level": {"−1.5 to 0 eV": 0.39, "−0.3 to 0 eV": 0.17, "0 to 0.3 eV": 0.51, "0 to 1.5 eV": 0.76}, "shares_at_the_fermi_level_percent": {"Ti 3d": 90, "C 2p": 5, "the rest": 4}, "states_at_the_fermi_level_per_eV_per_atom_of_its_element": {"Ti 3d": 0.41, "C 2p": 0.035}}, "ground_state": {"method": "r²SCAN", "program": "our DFT code", "energy_above_hull_meV_per_atom": 89, "magnetic_order": "none"}, "notes_on_the_results": {"notes": ["Part of Ti 3d lies far down, among the s bands, which pull its lower mark down to −7.2 eV, so that isn't given as a value.", "Within 1.5 eV of the Fermi level the density of states, per eV and atom and averaged over about 0.1 eV, is highest (1.01) at +0.40 eV. Within 1.5 eV of the Fermi level it is lowest (0.15) at −0.20 eV.", "The remaining notes are on the crystal's structure and ground state.", "The crystal lies 89 meV per atom above another structure of this formula, one from Alexandria in space group Fddd."]}, "run_times": {"this_property": ["Our DFT code, r²SCAN single point with density of states (10 atoms, 507 k-points, 3,125-point k-mesh for the density of states): 10 s on 16 vCPUs (AMD EPYC)."]}}